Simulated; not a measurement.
{"formula": "LiTlTiF6", "space_group": "P312", "property": "elastic stiffness", "method": {"name": "r²SCAN, from the stresses under strains of about 1% with the atoms relaxed, at 0 K", "program": "dft", "known_error": "In our tests of r²SCAN on semiconductors and insulators without moments, the bulk modulus was typically 6% from the measured one (167 crystals), and the shear modulus 4%, mostly too high (57)."}, "notes": ["The constants are the independent ones, in Voigt's notation, with x along a and y in the plane of a and b.", "The first three moduli are a polycrystal's, as Hill's means of Reuss's and Voigt's bounds, and they give the sound speeds and the Debye temperature. The hydrostatic bulk modulus is a single crystal's, in the limit of zero pressure. The minimum conductivity is Cahill's estimate of what vibrations alone would carry in the same solid fully disordered, at high temperature, and isn't the crystal's.", "An elastically stable crystal can still have unstable vibrations.", "The values leave out spin–orbit coupling.", "The remaining notes are on the crystal's structure and ground state.", "The gap of a halide in r²SCAN is typically 25 to 35% too narrow, by our tests."], "values": {"bulk_modulus_GPa": 31.3, "shear_modulus_GPa": 12.6, "young_modulus_GPa": 33.3, "poisson_ratio": 0.32, "elastically_stable": true, "elastic_constants_GPa": {"C11": 53.2, "C12": 24.0, "C13": 21.3, "C33": 44.1, "C44": 13.1, "C15": 6.2}, "density_g_per_cm3": 4.37, "hydrostatic_bulk_modulus_GPa": 31.2, "bulk_modulus_bounds_GPa": [31.2, 31.5], "shear_modulus_bounds_GPa": [11.4, 13.8], "universal_anisotropy_index": 1.0, "bulk_over_shear_modulus": 2.49, "young_moduli_along_x_y_z_GPa": [33.0, 33.0, 32.3], "linear_compressibilities_along_x_y_z_per_TPa": [9.13, 9.13, 13.9], "longitudinal_sound_speed_km_per_s": 3.32, "transverse_sound_speed_km_per_s": 1.7, "mean_sound_speed_km_per_s": 1.9, "debye_temperature_K": 226, "minimum_lattice_thermal_conductivity_W_per_m_K": 0.59}, "structure": {"cell": {"a": 5.214, "c": 6.027}, "sites": [["Li", "1a", 0, 0, 0], ["Tl", "1d", "1/3", "2/3", 0.5], ["Ti", "1e", "2/3", "1/3", 0], ["F", "6l", 0.3539, 0.0601, 0.8218]], "relaxed_in": "r²SCAN", "starting_structure": "a calculated one from the Alexandria database"}, "ground_state": {"method": "r²SCAN", "program": "dft", "energy_above_hull_meV_per_atom": 16, "magnetic_order": "none"}, "run_times": {"this_property": ["r²SCAN relaxation in a fixed cell for the elastic constants, 4 runs (9 atoms, 150 k-points, 5 steps): 6 to 16 s each on 16 vCPUs, summing to 36 s.", "r²SCAN relaxation in a fixed cell for the elastic constants (9 atoms, 150 k-points, 1 step): 13 s on 4 vCPUs (Intel Xeon).", "Together these used 10 vCPU-minutes."]}}